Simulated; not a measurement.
{"formula": "ZnVMoO4", "space_group": "C2/c", "property": "effective masses", "method": {"name": "r²SCAN+U without spin–orbit coupling or phonons, as the bare bands' conductivity masses, averaged over each edge's carriers at 300 K", "program": "The DFT code and BoltzTraP2 26.3.1", "known_error": "We have no test on magnets, whose masses depend strongly on the functional and the U."}, "notes": ["A carrier's mass is the harmonic mean over directions.", "The distance to the next band is the least at one k-point, among the states within 0.1 eV of the edge.", "The moments are held in their order, which a real crystal may have lost at 300 K. Another order, even of nearly the same energy, can halve or double a heavy mass.", "These masses can depend strongly on the U, and with the same U two codes differed by a quarter in one of our tests. Real carriers in such a crystal may hop as small polarons, which are left out.", "Coordinates of k are in the reciprocal axes of the conventional cell.", "The remaining notes are on the crystal's structure and ground state.", "The gap in r²SCAN+U may be too narrow, but a U on Mo or W can also open a gap in a crystal that is really a metal.", "r²SCAN+U can choose the wrong magnetic order, or give one to a crystal that really has none.", "With a U, an order of the d orbitals can distort a crystal far more than it really does."], "caution": "The crystal's structure or ground state is in some doubt; see the notes after the results.", "structure": {"cell": {"a": 8.543, "b": 8.617, "c": 6.031, "beta": 134.48}, "sites": [["Zn", "4e", 0, 0.3756, 0.25], ["V", "4c", 0.25, 0.25, 0], ["Mo", "4a", 0, 0, 0], ["O", "8f", 0.0071, 0.2463, 0.9855], ["O", "8f", 0.2447, 0.0164, 0.9933]], "relaxed_in": "r²SCAN+U (U = 1 eV on V and 2.7 eV on Mo)", "starting_structure": "a calculated one from the Alexandria database"}, "values": {"electron_mass_mₑ": 2.8, "electron_masses_by_direction_mₑ": {"at 9° from a": 2.0, "along b": 2.1, "at 9° from the normal to the ab plane": 11}, "electron_density_of_states_mass_mₑ": 3.6, "effective_density_of_conduction_states_at_300_K_per_cm3": 1.7e+20, "conduction_bottom_at": "zone-boundary point k = (0.5, 0.5, −0.5)", "distance_to_the_next_conduction_band_of_its_spin_eV": 0.96, "hole_mass_mₑ": 2.4, "hole_masses_by_direction_mₑ": {"at 12° from the normal to the bc plane": 2.0, "along b": 2.5, "at 12° from c": 2.6}, "hole_density_of_states_mass_mₑ": 2.5, "effective_density_of_valence_states_at_300_K_per_cm3": 9.7e+19, "valence_top_at": "zone-boundary point k = (0, 0, 0.5)", "distance_to_the_next_valence_band_of_its_spin_eV": 0.22}, "ground_state": {"method": "r²SCAN+U", "program": "dft", "energy_above_hull_meV_per_atom": 7, "magnetic_order": "antiferromagnetic"}, "notes_on_the_results": {"notes": ["The remaining notes are on the crystal's structure and ground state.", "The crystal's structure is within 0.1 Å of space group Imma.", "The crystal's relaxation began in space group Imma with 14 atoms in the primitive cell, and didn't keep that symmetry.", "A U works against bonds between atoms of Mo or W, and favours moments in their place: in our tests with r²SCAN, it removed the pairs of MoO₂'s measured structure, and took the real La₂Mo₂O₇ from 9 to 67 meV per atom above the hull. Here such atoms have moments and lie near enough to bond, so those moments, the structure and any gap may be false, and the crystal may seem more stable than it is."]}, "run_times": {"this_property": ["r²SCAN+U single point with band energies, 5 runs (14 atoms, 6×6×6 k-mesh, spin-polarised): from 28 s (bands at 200 k-points) to 39 s (bands at 320 k-points) on 16 vCPUs (AMD EPYC), summing to 2.6 min.", "BoltzTraP2, band interpolation and Boltzmann transport (14 atoms, 6 bands, 627 irreducible k-points): 16 s on 4 vCPUs (Intel Xeon).", "Together these used 43 vCPU-minutes."]}}